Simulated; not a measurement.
{"formula": "C14H13N3O2", "space_group": "P-1", "property": "effective masses", "method": {"name": "r²SCAN+rVV10 without spin–orbit coupling or phonons, as the bare bands' conductivity masses, averaged over each edge's carriers at 300 K", "program": "The DFT code and BoltzTraP2 26.3.1"}, "notes": ["A carrier's mass is the harmonic mean over directions.", "The distance to the next band is the least at one k-point, among the states within 0.1 eV of the edge.", "A density-of-states mass gives the effective density of states at 300 K, and can lie under the conductivity mass where a band isn't parabolic.", "Values are capped at 50 mₑ. A heavier mass is only rough, and the interpolation's noise can make it far too light.", "Coordinates of k are in the reciprocal axes of the conventional cell.", "The remaining notes are on the crystal's structure and ground state.", "In a crystal of molecules, the gap in r²SCAN+rVV10 was typically 35 to 45% narrower than by G₀W₀ in our tests."], "structure": {"cell": {"a": 7.486, "b": 8.282, "c": 10.957, "alpha": 80.03, "beta": 71.29, "gamma": 70.56}, "sites": [["C", "2i", 0.0216, 0.2002, 0.2129], ["C", "2i", 0.0803, 0.3078, 0.4134], ["C", "2i", 0.0927, 0.7329, 0.5667], ["C", "2i", 0.1228, 0.7887, 0.6688], ["C", "2i", 0.1327, 0.7646, 0.2275], ["C", "2i", 0.2172, 0.2902, 0.2917], ["C", "2i", 0.2491, 0.7123, 0.0931], ["C", "2i", 0.332, 0.1665, 0.8749], ["C", "2i", 0.3356, 0.3172, 0.7965], ["C", "2i", 0.3736, 0.8497, 0.8905], ["C", "2i", 0.3785, 0.0163, 0.8152], ["C", "2i", 0.3836, 0.3123, 0.6635], ["C", "2i", 0.4066, 0.331, 0.2719], ["C", "2i", 0.4305, 0.1554, 0.6133], ["H", "2i", 0.0029, 0.1573, 0.1307], ["H", "2i", -0.0159, 0.848, 0.2301], ["H", "2i", 0.1129, 0.3513, 0.4892], ["H", "2i", 0.1206, 0.6503, 0.292], ["H", "2i", 0.2033, 0.7194, 0.4736], ["H", "2i", 0.1774, 0.647, 0.0532], ["H", "2i", 0.2067, 0.8321, 0.263], ["H", "2i", 0.2551, 0.8222, 0.6579], ["H", "2i", 0.2987, 0.1652, 0.9789], ["H", "2i", 0.3037, 0.4372, 0.8378], ["H", "2i", 0.3985, 0.6286, 0.0878], ["H", "2i", 0.3879, 0.4267, 0.5995], ["H", "2i", 0.4696, 0.1469, 0.5097], ["O", "2i", 0.2628, 0.8685, 0.012], ["O", "2i", 0.4219, 0.4081, 0.3521], ["N", "2i", 0.1891, 0.2377, 0.1925], ["N", "2i", 0.4287, 0.0098, 0.6871], ["N", "2i", 0.4529, 0.7023, 0.8448]], "relaxed_in": "r²SCAN+rVV10", "starting_structure": "a measured one from the Crystallography Open Database"}, "values": {"electron_mass_mₑ": 12, "electron_masses_by_direction_mₑ": {"at 14° from b": 8.9, "at 12° from the normal to the ab plane": 11, "at 12° from a": 21}, "electron_density_of_states_mass_mₑ": 9.2, "effective_density_of_conduction_states_at_300_K_per_cm3": 7e+20, "conduction_bottom_at": "near k = (0.27, −0.07, 0.44)", "distance_to_the_next_conduction_band_eV": 0.0, "hole_mass_mₑ": 18, "hole_masses_by_direction_mₑ": {"at 4° from a": 9.1, "at 4° from [1−1−1]": 23, "at 16° from [01−1]": "over 50"}, "hole_density_of_states_mass_mₑ": 13, "effective_density_of_valence_states_at_300_K_per_cm3": 1.2e+21, "valence_top_at": "zone-boundary point k = (0.5, 0, 0)", "distance_to_the_next_valence_band_eV": 0.0}, "ground_state": {"method": "r²SCAN+rVV10", "program": "dft", "energy_above_hull_meV_per_atom": 232, "magnetic_order": "none"}, "notes_on_the_results": {"notes": ["Holes, whose edge lies at the zone-boundary point k = (0.5, 0, 0): 9.13 mₑ at 4° from a, 22.8 at 4° from [1−1−1] and 58 at 16° from [01−1], with a harmonic mean of 17.6. Their density-of-states mass, with all bands and valleys, is 12.9 mₑ. At the edge's own wavevector, the next band lies 0.04 eV lower. Among the states within 0.1 eV of the edge, that vertical distance falls to zero.", "The remaining notes are on the crystal's structure and ground state.", "Its volume ends 7% smaller than in the measured structure from which it began. The calculation leaves out thermal and zero-point expansion."], "on_the_method": {"known_error": "We have no test on crystals of molecules or on bands as narrow as its electrons' and holes', whose masses depend strongly on the functional, and whose real carriers often hop as small polarons."}}, "run_times": {"this_property": ["r²SCAN+rVV10 single point with band energies, 5 runs (64 atoms, 18 k-points): from 10 s (bands at 1 k-point) to 37 s (bands at 320 k-points) on 16 vCPUs, summing to 2.2 min.", "BoltzTraP2, band interpolation and Boltzmann transport (64 atoms, 7 bands, 301 irreducible k-points): 3 s on 4 vCPUs (AMD EPYC).", "Together these used 35 vCPU-minutes."]}}